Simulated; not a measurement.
{"property": "hyperfine couplings of a paramagnetic defect, as ESR and ENDOR would see them", "host": "α-Al₂O₃", "formula": "Al2O3", "defect": "Y on a site of Al next to Zn on a site of Al", "symbol": "Y_Al–Zn_Al", "charge": 0, "spin_S": "1/2", "method": "Every coupling is calculated by DFT, and not measured, in the plane-wave PAW program VASP 6.6.1 (a patched build), with the tensors as in Szász, Hornos, Marsman and Gali (Phys. Rev. B 88, 075202). Each is under its method's name: the screened hybrid HSE06; DD-PBE0, an unscreened hybrid with a share of 1/ε∞ = 0.322 of exact exchange (with ε∞ from r²SCAN in our DFT code); the meta-GGA r²SCAN; or the GGA PBEsol. With less exact exchange a trapped carrier tends to spread further. The cell has 190 sites, on r²SCAN's lattice from our DFT code, with the Γ point alone, a cutoff of 400 eV and the PAW files Al_GW, O, Y_sv and Zn_GW. The starting structure and the spin came from an earlier search over sites, shapes and spins, in r²SCAN and HSE06 in our DFT code. HSE06 relaxed it at that spin, aiming at forces under 0.05 eV/Å. Each method was then made self-consistent at that one structure and spin, from HSE06's orbitals. The contact term includes VASP's perturbative term for the core's polarisation at O, which VASP finds with a GGA's potential in every method. It leaves out the frozen core's polarisation at Al, Y and Zn. The calculation is scalar-relativistic, with no spin–orbit coupling, and so has no g shift and no orbital term. It has no vibrations either. Nuclear spins, moments and abundances are from EasySpin's table, after Stone (IAEA INDC(NDS)-0658 and 0650). For Zn the quadrupole moment is from Stone's later table (INDC(NDS)-0833).", "lab_check": "For nuclei other than transition-metal guests' own, the method passed its check against 73 measured couplings of 45 centres: HSE06's median error in a coupling's size was 7%, with 65 within 30%. DD-PBE0's was 7%, r²SCAN's 10% and PBEsol's 19%. HSE06's median error in 16 measured quadrupole couplings' sizes was 8%, and 58 of 71 centres had the point group of their source's model. Signs weren't checked, and many of the measured values were read from abstracts or from others' tables. Another 8 measured centres have no finished calculation.", "known_error": "In tests in HSE06 on a few centres, the largest coupling of the atom with the most spin changed by up to 7% in a cell twice as large (5 centres, in SiC, AlN, Si₃N₄ and HfO₂), by up to 3% with a higher cutoff and finer grids (9 centres), and by under 1% when relaxed further (10). In the first two of those tests, weaker couplings changed by up to 11% and 6%. All of those were at the Γ point. For five more centres in smaller cells of InGaZnO₄, In₂O₃ and ZnO, three of them at a mean-value point, the higher cutoff and finer grids changed none by over 4%. In narrower gaps the spin reaches further, and the errors are larger: for Se⁺ in Si, in PBEsol, 512 sites on a mesh changed the nearest Si's coupling by about 20%, and a weaker one by over a factor of two. Each PAW file was tested on a few small radicals or free ions, against all-electron X2C in PySCF in the same functional, with the coupling's operator by our own code. Each isotope below has VASP's error in a for the worst test with s-like spin, and for the worst with pure p or d spin, whose a comes from polarisation alone, where there was such a test. Those errors are percentages of the all-electron HSE06 value, and a positive one lies on the side away from zero. With p or d spin, much of r²SCAN's and PBEsol's difference from HSE06 in a is this error in the core's treatment, so b and the atoms' spins compare the functionals more fairly. The field gradients weren't tested in that way. Quadrupole couplings of B, Zn, Ga, Ge and In may be somewhat off. Searching 61 defects again, with three times the random moves, found a lower state at 7 of their 183 stable charges (4%).", "definitions": "Couplings are for H = S·A·I, with the state's whole spin S, and include the sign of the isotope's magnetic moment. The isotropic part a is the contact term. The axial part b is half of the dipolar principal value of largest size, so an axial tensor has a + 2b along its axis and a − b across it. At g = 2, 28.0 MHz splits a line by 1 mT. Vzz is the electric field gradient's principal value of largest size, and η is |Vxx − Vyy|/|Vzz|. In the methods other than HSE06, b and Vzz are from the principal values whose axes lie nearest to HSE06's. An atom's spin is the net spin, in electrons, of all the space that is nearer to it than to any other atom, so a vacancy's is shared among its neighbours. The parts by angular momentum are those within its PAW sphere, which misses much of a diffuse orbital and can take in some of a neighbour's. Places are in Å from the defect's middle. They and the axes are in the Cartesian frame of the primitive cell below. A small v is a vacancy.", "notes": ["The quadrupole coupling of Al may be somewhat too small, through its PAW file."], "structure_in_HSE06": {"in_words": "One Zn lies on a 6-fold site of Al, with 6 O at 1.90 to 2.42 Å. One Y lies 0.36 Å from a 6-fold site of Al, with 8 O at 2.07 to 3.04 Å. Those two atoms are 3.38 Å apart.", "atoms_as_element_x_y_z_spin": ["Zn 1.16 -0.65 1.04 0.01", "Y -1.16 0.65 -1.04 0.01", "O 2.95 -0.79 1.64 0.01", "O 0.33 0.99 1.59 0.01", "O 0.16 -2.18 1.70 0.00", "O -0.04 -1.06 -0.57 0.18", "O -0.36 2.48 -0.51 0.00", "O -3.17 0.62 -0.52 0.00", "O 1.87 0.66 -0.64 0.00", "O 0.30 0.67 -2.79 0.00", "O -2.01 -0.59 -2.77 0.00", "O -1.95 2.04 -2.75 0.00", "O 2.03 -2.04 -0.73 0.67"]}, "spin_on_all_atoms_by_element": {"HSE06": {"Al": -0.02, "O": 1.0, "Y": 0.01, "Zn": 0.01}, "DD-PBE0": {"Al": -0.02, "O": 1.0, "Y": 0.01, "Zn": 0.01}, "r²SCAN": {"Al": -0.02, "O": 0.98, "Y": 0.01, "Zn": 0.03}, "PBEsol": {"Al": -0.01, "O": 0.96, "Y": 0.01, "Zn": 0.04}}, "isotopes": {"⁶⁷Zn": {"I": "5/2", "γ/2π_MHz/T": 2.669, "Q_barn": 0.122, "natural_abundance_percent": 4.1, "tests_on_radicals": {"with s-like spin": {"all_electron_a_in_HSE06_MHz": 577, "VASP's_error_percent": {"HSE06": -2, "r²SCAN": -1, "PBEsol": 0}}, "VASP's_error_in_b_in_HSE06_percent": 3}}, "⁸⁹Y": {"I": "1/2", "γ/2π_MHz/T": -2.095, "natural_abundance_percent": 100.0, "tests_on_radicals": {"with pure d spin": "none", "with s-like spin": {"all_electron_a_in_HSE06_MHz": -782, "VASP's_error_percent": {"HSE06": 3, "r²SCAN": 4, "PBEsol": 3}}, "VASP's_error_in_b_in_HSE06_percent": 8}}, "¹⁷O": {"I": "5/2", "γ/2π_MHz/T": -5.774, "Q_barn": -0.0256, "natural_abundance_percent": 0.038, "tests_on_radicals": {"with s-like spin": {"all_electron_a_in_HSE06_MHz": -275, "VASP's_error_percent": {"HSE06": 3, "r²SCAN": 15, "PBEsol": 6}}, "with pure p spin": {"all_electron_a_in_HSE06_MHz": -58.8, "VASP's_error_percent": {"HSE06": 5, "r²SCAN": 69, "PBEsol": 19}}, "VASP's_error_in_b_in_HSE06_percent": 2}}, "²⁷Al": {"I": "5/2", "γ/2π_MHz/T": 11.103, "Q_barn": 0.1466, "natural_abundance_percent": 100.0, "tests_on_radicals": {"with s-like spin": {"all_electron_a_in_HSE06_MHz": 640, "VASP's_error_percent": {"HSE06": -1, "r²SCAN": -5, "PBEsol": 0}}, "with pure p spin": {"all_electron_a_in_HSE06_MHz": -118, "VASP's_error_percent": {"HSE06": 4, "r²SCAN": 11, "PBEsol": -4}}, "VASP's_error_in_b_in_HSE06_percent": 0}}}, "about_the_shells": "No symmetry was imposed on the runs. The approximate point group has those of the crystal's operations that keep the nearby atoms within 0.07 Å (0.2 Å in a flexible network, if its bonds match), and the main spins and their couplings within 15%, in HSE06 or on a mesh if one was run. Spins and tensors are averaged over it, since the supercell and its k-point often have less symmetry than the defect. Where they split like nuclei by more than that, the group found is too low. A shell is the nuclei of one element that lie about as far from the defect's middle and whose principal values match within about 5% of the largest, by symmetry or by chance. Its values are their mean, and its place, neighbours and axis are those of one of them. Only the defect's own atoms, those with the most spin and the most strongly coupled are given, and none that lies nearly as close to the defect's image in the next cell. The values are for one frozen structure, whose spin can be gathered on fewer atoms than ESR finds. A real centre that hops or tunnels between like distortions shows their average, and one on another of the host's sites may differ.", "approximate_point_group": "C1", "shells": [{"nucleus": "⁶⁷Zn", "count": 1, "role": "the defect's own", "place_Å": "1.16 -0.65 1.04", "from_the_nearest_atom_with_the_most_spin_Å": 2.42, "neighbours": "5 O at 1.90 to 2.24 Å", "spin_on_each_atom": {"HSE06": 0.013, "DD-PBE0": 0.009, "r²SCAN": 0.032, "PBEsol": 0.043}, "spin_in_its_sphere_in_HSE06": {"s": -0.004, "p": -0.006, "d": 0.022}, "isotropic_a_MHz": {"HSE06": -14.5, "DD-PBE0": -14.8, "r²SCAN": -14.7, "PBEsol": -10.2}, "axial_b_MHz": {"HSE06": -2.4, "DD-PBE0": -1.93, "r²SCAN": -4.45, "PBEsol": -5.44}, "principal_values_in_HSE06_MHz": [-19.3, -13.1, -11.1], "axis_of_b_in_HSE06": "0.34 0.68 -0.65", "quadrupole_coupling_eQVzz/h_MHz": {"HSE06": 19.1, "DD-PBE0": 19.3, "r²SCAN": 19.1, "PBEsol": 18.4}, "η_in_HSE06": 0.28}, {"nucleus": "⁸⁹Y", "count": 1, "role": "the defect's own", "place_Å": "-1.16 0.65 -1.04", "from_the_nearest_atom_with_the_most_spin_Å": 4.19, "neighbours": "8 O at 2.07 to 3.04 Å", "spin_on_each_atom": {"HSE06": 0.007, "DD-PBE0": 0.006, "r²SCAN": 0.008, "PBEsol": 0.009}, "spin_in_its_sphere_in_HSE06": {"s": 0.001, "p": 0.011, "d": 0.008, "f": 0.002}, "isotropic_a_MHz": {"HSE06": -7.78, "DD-PBE0": -7.59, "r²SCAN": -7.45, "PBEsol": -5.0}, "axial_b_MHz": {"HSE06": -2.6, "DD-PBE0": -2.24, "r²SCAN": -3.05, "PBEsol": -3.43}, "principal_values_in_HSE06_MHz": [-13.0, -5.2, -5.16], "axis_of_b_in_HSE06": "-0.35 0.91 -0.21"}, {"nucleus": "¹⁷O", "count": 1, "role": "the one with the most spin in HSE06", "place_Å": "2.03 -2.04 -0.73", "neighbours": "3 Al at 1.87 to 1.98 Å", "spin_on_each_atom": {"HSE06": 0.674, "DD-PBE0": 0.721, "r²SCAN": 0.578, "PBEsol": 0.491}, "spin_in_its_sphere_in_HSE06": {"s": 0.011, "p": 0.569}, "isotropic_a_MHz": {"HSE06": -50.8, "DD-PBE0": -56.6, "r²SCAN": -81.4, "PBEsol": -26.7}, "core's_part_of_a_in_HSE06_MHz": 91.6, "axial_b_MHz": {"HSE06": -109, "DD-PBE0": -115, "r²SCAN": -94.2, "PBEsol": -78.2}, "principal_values_in_HSE06_MHz": [-268, 57.9, 57.7], "axis_of_b_in_HSE06": "0.70 -0.37 -0.61", "quadrupole_coupling_eQVzz/h_MHz": {"HSE06": -11.1, "DD-PBE0": -12.1, "r²SCAN": -9.09, "PBEsol": -7.11}, "η_in_HSE06": 0.24}, {"nucleus": "¹⁷O", "count": 1, "place_Å": "-0.04 -1.06 -0.57", "from_the_nearest_atom_with_the_most_spin_Å": 2.3, "neighbours": "2 Al at 1.83 to 1.90 Å, 1 Zn at 2.05 Å and 1 Y at 2.10 Å", "spin_on_each_atom": {"HSE06": 0.176, "DD-PBE0": 0.161, "r²SCAN": 0.185, "PBEsol": 0.189}, "spin_in_its_sphere_in_HSE06": {"s": 0.007, "p": 0.155}, "isotropic_a_MHz": {"HSE06": -42.8, "DD-PBE0": -44.7, "r²SCAN": -48.7, "PBEsol": -34.7}, "core's_part_of_a_in_HSE06_MHz": 24.9, "axial_b_MHz": {"HSE06": -30.1, "DD-PBE0": -27.9, "r²SCAN": -31.0, "PBEsol": -30.3}, "principal_values_in_HSE06_MHz": [-103, -13.0, -12.5], "axis_of_b_in_HSE06": "0.87 -0.45 0.22", "quadrupole_coupling_eQVzz/h_MHz": {"HSE06": 3.48, "DD-PBE0": 3.36, "r²SCAN": 3.57, "PBEsol": 3.6}, "η_in_HSE06": 0.73}, {"nucleus": "¹⁷O", "count": 1, "place_Å": "2.62 -3.41 -2.72", "from_the_nearest_atom_with_the_most_spin_Å": 2.48, "neighbours": "4 Al at 1.86 to 2.00 Å", "spin_on_each_atom": {"HSE06": 0.08, "DD-PBE0": 0.07, "r²SCAN": 0.094, "PBEsol": 0.102}, "spin_in_its_sphere_in_HSE06": {"s": 0.002, "p": 0.071}, "isotropic_a_MHz": {"HSE06": -12.6, "DD-PBE0": -13.7, "r²SCAN": -16.0, "PBEsol": -8.01}, "core's_part_of_a_in_HSE06_MHz": 11.7, "axial_b_MHz": {"HSE06": -14.3, "DD-PBE0": -12.9, "r²SCAN": -16.3, "PBEsol": -16.7}, "principal_values_in_HSE06_MHz": [-41.2, 1.71, 1.63], "axis_of_b_in_HSE06": "-0.18 0.60 0.78", "quadrupole_coupling_eQVzz/h_MHz": {"HSE06": 1.33, "DD-PBE0": 1.46, "r²SCAN": 1.07, "PBEsol": 1.0}, "η_in_HSE06": 0.98}, {"nucleus": "²⁷Al", "count": 1, "place_Å": "1.10 -3.50 -1.45", "from_the_nearest_atom_with_the_most_spin_Å": 1.87, "neighbours": "6 O at 1.84 to 1.98 Å", "spin_on_each_atom": {"HSE06": -0.007, "DD-PBE0": -0.007, "r²SCAN": -0.006, "PBEsol": -0.004}, "spin_in_its_sphere_in_HSE06": {"s": -0.002, "p": -0.004, "d": -0.001}, "isotropic_a_MHz": {"HSE06": -19.4, "DD-PBE0": -20.3, "r²SCAN": -17.5, "PBEsol": -14.9}, "axial_b_MHz": {"HSE06": 0.96, "DD-PBE0": 1.01, "r²SCAN": 0.74, "PBEsol": 0.67}, "principal_values_in_HSE06_MHz": [-20.7, -20.0, -17.5], "axis_of_b_in_HSE06": "0.43 0.81 0.40", "quadrupole_coupling_eQVzz/h_MHz": {"HSE06": -2.12, "DD-PBE0": -2.07, "r²SCAN": -2.22, "PBEsol": -2.52}, "η_in_HSE06": 0.63}, {"nucleus": "²⁷Al", "count": 1, "place_Å": "3.61 -2.03 0.36", "from_the_nearest_atom_with_the_most_spin_Å": 1.92, "neighbours": "6 O at 1.85 to 1.96 Å", "spin_on_each_atom": {"HSE06": -0.003, "DD-PBE0": -0.003, "r²SCAN": -0.004, "PBEsol": -0.002}, "spin_in_its_sphere_in_HSE06": {"s": -0.002, "p": -0.003}, "isotropic_a_MHz": {"HSE06": -16.6, "DD-PBE0": -17.2, "r²SCAN": -15.7, "PBEsol": -13.1}, "axial_b_MHz": {"HSE06": 1.34, "DD-PBE0": 1.41, "r²SCAN": 1.03, "PBEsol": 0.97}, "principal_values_in_HSE06_MHz": [-18.0, -17.9, -13.9], "axis_of_b_in_HSE06": "0.80 0.05 0.60", "quadrupole_coupling_eQVzz/h_MHz": {"HSE06": 3.66, "DD-PBE0": 3.91, "r²SCAN": 3.0, "PBEsol": 2.64}, "η_in_HSE06": 0.82}, {"nucleus": "²⁷Al", "count": 1, "place_Å": "1.23 -0.68 -1.93", "from_the_nearest_atom_with_the_most_spin_Å": 1.98, "neighbours": "6 O at 1.82 to 1.98 Å", "spin_on_each_atom": {"HSE06": -0.007, "DD-PBE0": -0.007, "r²SCAN": -0.006, "PBEsol": -0.005}, "spin_in_its_sphere_in_HSE06": {"s": -0.002, "p": -0.003, "d": -0.002}, "isotropic_a_MHz": {"HSE06": -13.2, "DD-PBE0": -13.7, "r²SCAN": -11.8, "PBEsol": -11.1}, "axial_b_MHz": {"HSE06": 0.66, "DD-PBE0": 0.71, "r²SCAN": 0.53, "PBEsol": 0.52}, "principal_values_in_HSE06_MHz": [-14.2, -13.5, -11.9], "axis_of_b_in_HSE06": "-0.33 0.71 -0.62", "quadrupole_coupling_eQVzz/h_MHz": {"HSE06": -4.1, "DD-PBE0": -4.27, "r²SCAN": -3.77, "PBEsol": -3.6}, "η_in_HSE06": 0.74}], "agreement_between_methods": {"about": "Each is against HSE06. The overlap is 1 − Σ|s − s′|/Σ(|s| + |s′|) over all atoms, and is 1 where their spins are the same. The counts and the mean are over the shells above that have a principal value of 5 MHz or more in HSE06, and the mean is of the changes' sizes, in the principal value whose axis lies nearest to that of HSE06's largest.", "DD-PBE0": {"overlap_of_the_atoms'_spins": 0.96, "shells_with_the_same_sign_of_a": "8 of 8", "same_strongest_shell": true, "mean_change_in_the_largest_principal_value_percent": 5}, "r²SCAN": {"overlap_of_the_atoms'_spins": 0.91, "shells_with_the_same_sign_of_a": "8 of 8", "same_strongest_shell": true, "mean_change_in_the_largest_principal_value_percent": 10}, "PBEsol": {"overlap_of_the_atoms'_spins": 0.82, "shells_with_the_same_sign_of_a": "8 of 8", "same_strongest_shell": true, "mean_change_in_the_largest_principal_value_percent": 15}}, "host_crystal": {"space_group": "R-3c", "primitive_cell_Å": ["-4.7596 0.0000 0.0000", "2.3798 -4.1219 0.0000", "-2.3798 1.3740 4.3321"], "supercell_matrix": [[-2, -3, -1], [0, 2, -1], [3, 0, -1]], "nearest_image_Å": 12.7}, "run_times": ["a rough start in PBEsol or PBEsol+U, an HSE06 relaxation, and the couplings in HSE06 and then in the three other methods, in VASP (190 atoms): 3,232 s on 16 vCPUs (Intel Xeon)."]}